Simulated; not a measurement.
{"formula": "Mn3Ge5Br16", "space_group": "Cm", "property": "Bader charges", "method": {"name": "r²SCAN+U+rVV10 (U = 1.7 eV on Mn), with Bader's analysis of the density", "program": "our DFT code", "known_error": "In our tests on over 100 crystals, our DFT code's and VASP's mean charges of an element differed by 0.01 e in the median, and by about 0.3 e at most, in perchlorates, where our DFT code's match a calculation with all the electrons."}, "notes": ["Sites are numbered by element in the order of the structure's list, and are given only where an element's atoms differ by 0.05 e or more.", "A Bader charge is not an oxidation state: in a salt it's usually smaller, and in an alloy it also counts how the atoms share the space.", "Our own script averages the atoms' charges, and gives any maximum of the density on a bond between two like atoms of a non-metal or metalloid to those atoms.", "The remaining notes are on the crystal's structure and ground state.", "In our tests on five chlorides and bromides, the gap in r²SCAN with a U was up to 1.5 eV too narrow.", "r²SCAN+U+rVV10 can choose the wrong magnetic order, or give one to a crystal that really has none."], "caution": "The crystal's structure or ground state is in some doubt; see the notes after the results.", "values": {"mean_charges_e": {"Mn": 1.35, "Ge": 1.01, "Br": -0.57}, "charges_of_unlike_sites_e": {"Br1": -0.6, "Br2": -0.55, "Br3": -0.52, "Br4": -0.63, "Br5": -0.6, "Br6": -0.49, "Br7": -0.57, "Br8": -0.65, "Br9": -0.57, "Br10": -0.57, "Br11": -0.55, "Br12": -0.55}, "mean_basin_volumes_Å3": {"Mn": 12.3, "Ge": 17.8, "Br": 35.6}}, "structure": {"cell": {"a": 13.809, "b": 7.889, "c": 12.843, "beta": 90.37}, "sites": [["Mn", "2a", 0, 0, 0], ["Mn", "4b", 0.0791, 0.2509, 0.5039], ["Ge", "2a", 0.3219, 0, 0.5084], ["Ge", "2a", 0.4974, 0, 0.2583], ["Ge", "2a", 0.839, 0, 0.756], ["Ge", "4b", 0.2462, 0.2467, 0.0055], ["Br", "2a", 0.1602, 0, 0.3849], ["Br", "2a", 0.1613, 0, 0.8792], ["Br", "2a", 0.3266, 0, 0.1302], ["Br", "2a", 0.5051, 0, 0.6215], ["Br", "2a", 0.6584, 0, 0.3818], ["Br", "2a", 0.6717, 0, 0.8693], ["Br", "2a", 0.8425, 0, 0.1232], ["Br", "2a", 1.0029, 0, 0.6151], ["Br", "4b", 0.0855, 0.2411, 0.1155], ["Br", "4b", 0.2415, 0.2408, 0.6199], ["Br", "4b", 0.4223, 0.2633, 0.8707], ["Br", "4b", 0.4261, 0.2493, 0.3714]], "relaxed_in": "r²SCAN+U+rVV10 (U = 1.7 eV on Mn)", "starting_structure": "a calculated one from the Alexandria database"}, "ground_state": {"method": "r²SCAN+U+rVV10", "program": "our DFT code", "energy_above_hull_meV_per_atom": 21, "magnetic_order": "ferrimagnetic", "kind_of_order_is_decided_in_this_method": false}, "notes_on_the_results": {"notes": ["The remaining notes are on the crystal's structure and ground state.", "The crystal's strongest bonds, judged by their lengths, formed layers before its relaxation, and now form a three-dimensional network.", "The magnetic order is undecided, since the lowest states are too close to rank with confidence."]}, "run_times": {"this_property": ["Our DFT code, r²SCAN+U+rVV10 single point with Bader charges (24 atoms, 70 k-points, spin-polarised): 2.1 min on 16 vCPUs (Intel Xeon)."]}}